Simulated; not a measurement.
{"formula": "NaCu2(SeO4)2(OH)2", "space_group": "C2/m", "property": "surface energy and band edges", "of": {"face": "(2 0 -1)", "termination": "O, with O at 1.29 Å, Se at 1.48 Å and H at 1.89 Å beneath it as cut"}, "method": {"name": "r²SCAN on a slab, with HSE06 for the band edges that are marked so", "program": "dft", "known_error": "Magnets with a gap are untested, and on ten faces of other crystals ionisation energies were on average 0.8 eV too low in r²SCAN and 0.4 eV off in HSE06, and up to 1.7 and 1.1 too low."}, "notes": ["The slab was started in the crystal's magnetic order, and no other was tried at the face.", "The band edges are the crystal's own, and leave out the face's states in the gap.", "The moments are sizes, for each element's outermost atoms, however deep those lie. Each is within a sphere whose radius is about 0.4 of its atom's shortest bond, so a change in that bond at the face changes the value by that alone.", "The cut isn't flat, but goes round some atoms.", "The cut breaks 9.7 Cu–O (2.38 to 2.43 Å) and 9.7 Na–O (2.70 to 2.79 Å) bonds per nm², for the two new faces together.", "The slab's atoms weren't shaken in DFT, so any distortion that orders the orbitals at the face may have been missed. In our tests with a U on six faces whose ions have a choice of orbitals, shaking lowered two surface energies, by 12 and 23%.", "The slab is bare and stoichiometric. A learned potential (PET-OMat) chose its cut and starting positions, from which r²SCAN relaxed it, with its middle held. A reconstruction may have been missed.", "The remaining notes are on the crystal's structure and ground state.", "r²SCAN can choose the wrong magnetic order, or give one to a crystal that really has none."], "caution": "The crystal's structure or ground state is in some doubt; see the notes after the results.", "values": {"surface_energy_J_per_m2": 0.38, "ionisation_energy_eV": 8.49, "electron_affinity_eV": 7.91, "ionisation_energy_hse06_eV": 9.89, "electron_affinity_hse06_eV": 7.74, "gap_at_face_eV": 0.44, "filled_surface_states_above_valence_top_eV": 0.14, "tensile_surface_stress_averaged_over_directions_N_per_m": 0.4, "outer_atoms_move_out_from_slab_middle_A": {"O": -0.3}, "moment_within_spheres_of_topmost_atoms_μB": {"Cu": {"least": 0.02, "greatest": 0.64}}, "their_moment_within_spheres_in_the_crystal_μB": {"Cu": {"least": 0, "greatest": 0.65}}}, "structure": {"cell": {"a": 9.377, "b": 6.232, "c": 7.803, "beta": 121.88}, "sites": [["Na", "2a", 0, 0, 0], ["Cu", "4f", 0.25, 0.25, 0.5], ["H", "4i", 0.2112, 0, 0.6981], ["Se", "4i", 0.4151, 0, 0.1946], ["O", "4i", 0.1716, 0, 0.5539], ["O", "4i", 0.276, 0, 0.956], ["O", "4i", 0.3195, 0, 0.3201], ["O", "8j", 0.0364, 0.2812, 0.2493]], "relaxed_in": "r²SCAN", "starting_structure": "a calculated one from the Materials Project", "slab": {"atoms": 170, "thickness_A": 23.4, "surface_cell": {"a": 7.4, "b": 11.36, "gamma": 80.2}}}, "ground_state": {"method": "r²SCAN", "program": "dft", "energy_above_hull_meV_per_atom": 27, "magnetic_order": "antiferromagnetic"}, "notes_on_the_results": {"notes": ["The remaining notes are on the crystal's structure and ground state.", "In its magnetic order, a distortion strains the crystal by up to 1.2% and shifts atoms by up to 0.06 Å, which is averaged out in the structure that is given.", "Without a U, the gap in r²SCAN of a compound with moments on an open d shell can be several times too narrow."]}, "run_times": {"this_property": ["The learned potential PET-OMat, first guess at the structure, which DFT may not use (34 atoms): 13 s on 4 vCPUs (AMD EPYC).", "The learned potential PET-OMat, screening and relaxations of candidate slabs, 5 runs: from 8 s (at most 96 atoms) to 15 min (at most 200 atoms, 9 faces) on 16 vCPUs (AMD EPYC), summing to 29 min.", "r²SCAN relaxation in a fixed cell, 7 runs (spin-polarised, cell with vacuum): from 3.3 min (68 atoms, 12 k-points, 7 steps) to 16 min (238 atoms, 4 k-points, 14 steps) on 16 vCPUs (AMD EPYC), summing to 48 min.", "r²SCAN single point, 15 runs (spin-polarised): from 35 s (34 atoms, 96 k-points) to 13 min (102 atoms, 60 k-points, cell with vacuum) on 16 vCPUs (AMD EPYC), summing to 82 min.", "r²SCAN single point with band energies, 4 runs (spin-polarised): from 21 s (34 atoms, 24 k-points, bands at 1 k-point) to 22 min (238 atoms, 9 k-points, bands at 14 k-points, cell with vacuum) on 16 vCPUs (AMD EPYC), summing to 38 min.", "HSE06 single point with band energies (34 atoms, 24 k-points, bands at 4 k-points, spin-polarised): 2.6 min on 16 vCPUs (AMD EPYC).", "HSE06 single point (102 atoms, 6 k-points, spin-polarised, cell with vacuum): 20 min on 16 vCPUs (AMD EPYC).", "HSE06 single point (68 atoms, 8 k-points, spin-polarised, cell with vacuum): 8.8 h on 32 vCPUs (AMD EPYC).", "Together these used 341 vCPU-hours.", "These runs were for 3 cuts of its faces together."]}}